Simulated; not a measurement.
{"material": "amorphous Si₀.₈Ga₀.₂O₁.₉ on 4H-SiC", "family": "amorphous insulators on GaN and silicon carbide", "design": {"channel": "4H-SiC", "host": "Si", "guest": "Ga", "share": 0.2, "nitrogen": 0}, "what": "one cell of amorphous Si₀.₈Ga₀.₂O₁.₉", "formula": "Ga8O76Si32", "method": "Quenched from the melt with the learned potential PET-MAD, which also gave the vibrations, and relaxed with its cell in r²SCAN (our DFT code). The gap with vibrations is from one snapshot, so its difference from the gap at rest is noisy. A gap is at Γ. It passes over one filled level for every 20 anions, and up to as many empty ones that are spread over fewer than ten atoms. The optical permittivity is from r²SCAN in VASP.", "check_against_measurements": {"summary": "Barriers for holes were compared with 18 photoemission values from three groups, mostly of simple oxides on GaN. A change of insulator within one group's values was 0.63 eV off, against 1.03 eV for predicting no change, but among the metal oxides alone it was hardly better than predicting no change. Barriers for electrons failed the same check (1.6 eV off, no better than no change), and oxynitrides, the interface's own dipole and the other properties are unchecked.", "properties": {"barrier for holes": {"bar": "missed, with an error in a change of 0.63 eV, where 0.5 was allowed and predicting no change gives 1.03", "least_change_taken_as_resolved": "0.65 eV"}}, "failed": {"barrier for electrons": "an error in a change of 1.63 eV, against a bar of 0.50 and 1.60 for predicting no change"}}, "known_limit": "Against 12 measured cases on GaN and SiC, ten of this method's conduction edges were within about 0.8 eV, as often high as low. MgO's was about 3 eV too low, and that of an oxide of Al and Ti 1.5 eV too high. So a change in the barrier for electrons between insulators was no better than predicting none.", "caveats": ["By our own rule, a cell is partly crystallised if its cations' strongest Bragg peak is over half a perfect crystal's. Glassy ones have 0.15 to 0.4 of it, and some lie between.", "The hybrid's gaps of these glasses can miss those of real films by about 2 eV either way. Silica's is 9.9 eV against a measured 8.9 (Afanas'ev and Stesmans, 2000), and MgO's barriers on GaN are 2.3 eV for holes and 0.1 for electrons, against a measured 1.2 and 2.8 (Supardan and colleagues, 2019)."], "quench_ps": 13.8, "partly_crystallised": false, "density_g_cm3": 2.528, "optical_permittivity_zz": 2.214, "gap_ev": {"r2scan": 4.653, "hse06": 5.849, "dielectric_dependent_pbe0": 8.759, "dielectric_dependent_pbe0_with_vibrations": 8.582}, "cations": {"Ga": {"anions_around": 3.875, "median_bond_angstrom": 1.797}, "Si": {"anions_around": 4.0, "median_bond_angstrom": 1.624}}, "largest_force_left_ev_angstrom": 0.048, "structure_from_learned_potential": {"lattice_angstrom": [[12.006, 0.0, 0.0], [0.0, 12.006, 0.0], [0.0, 0.0, 12.006]], "sites_fractional": [["O", 0.7604, 0.9275, 0.7715], ["Ga", 0.5544, 0.7328, 0.8353], ["O", 0.7688, 0.8631, 0.9753], ["O", 0.3603, 0.5656, 0.4197], ["Si", 0.2146, 0.4241, 0.5961], ["O", 0.8619, 0.1211, 0.7401], ["Si", 0.8322, 0.9158, 0.3173], ["O", 0.0002, 0.3344, 0.0725], ["Si", 0.601, 0.3213, 0.7462], ["O", 0.5257, 0.6161, 0.5937], ["O", 0.3873, 0.0063, 0.804], ["Si", 0.4208, 0.3252, 0.9323], ["O", 0.2801, 0.6496, 0.0201], ["Si", 0.4117, 0.1195, 0.0914], ["O", 0.4902, 0.9229, 0.2918], ["O", 0.4429, 0.0073, 0.0252], ["Si", 0.0821, 0.8708, 0.6812], ["Si", 0.4781, 0.2234, 0.2993], ["O", 0.5707, 0.2188, 0.3974], ["Si", 0.0925, 0.7031, 0.3168], ["O", 0.1958, 0.9403, 0.6992], ["O", 0.5715, 0.8924, 0.8834], ["O", 0.1662, 0.6799, 0.4259], ["O", 0.1628, 0.3805, 0.4791], ["O", 0.6132, 0.8761, 0.1167], ["Si", 0.6542, 0.6271, 0.2128], ["O", 0.0352, 0.8631, 0.5523], ["O", 0.16, 0.2268, 0.3133], ["Si", 0.8993, 0.8551, 0.5365], ["O", 0.5878, 0.7305, 0.2757], ["O", 0.5915, 0.2606, 0.6226], ["Si", 0.8793, 0.5475, 0.3035], ["O", 0.7389, 0.5345, 0.6008], ["O", 0.8342, 0.7658, 0.6128], ["O", 0.4729, 0.4059, 0.0299], ["O", 0.4979, 0.6638, 0.9572], ["O", 0.8811, 0.4761, 0.4183], ["Si", 0.5237, 0.8286, 0.2038], ["Si", 0.0624, 0.9705, 0.2657], ["O", 0.1357, 0.3619, 0.6986], ["O", 0.6622, 0.6549, 0.7683], ["Si", 0.4725, 0.7493, 0.5977], ["Si", 0.028, 0.434, 0.1528], ["O", 0.5664, 0.4211, 0.4723], ["Ga", 0.1725, 0.0035, 0.0491], ["Ga", 0.4423, 0.4881, 0.5201], ["Si", 0.0953, 0.3258, 0.3764], ["O", 0.8885, 0.192, 0.9658], ["O", 0.9082, 0.4893, 0.1855], ["O", 0.4661, 0.7819, 0.7247], ["O", 0.576, 0.4534, 0.7222], ["Ga", 0.21, 0.271, 0.8218], ["O", 0.3891, 0.2124, 0.0005], ["O", 0.0139, 0.5396, 0.7457], ["Si", 0.7022, 0.9473, 0.89], ["Ga", 0.5903, 0.9004, 0.4038], ["O", 0.7154, 0.6855, 0.1056], ["O", 0.1216, 0.5084, 0.0876], ["O", 0.868, 0.8227, 0.4088], ["O", 0.7185, 0.3021, 0.8033], ["Ga", 0.7847, 0.1788, 0.8584], ["Si", 0.2317, 0.5753, 0.1212], ["O", 0.0821, 0.4152, 0.2761], ["Si", 0.6313, 0.565, 0.6749], ["Si", 0.252, 0.0296, 0.7859], ["O", 0.3385, 0.7776, 0.3439], ["O", 0.3455, 0.4027, 0.6017], ["O", 0.5048, 0.2871, 0.8348], ["O", 0.0864, 0.8349, 0.2844], ["O", 0.1792, 0.0179, 0.3233], ["O", 0.4201, 0.7687, 0.1365], ["O", 0.9408, 0.9987, 0.3179], ["O", 0.6882, 0.0747, 0.9201], ["Si", 0.4594, 0.4481, 0.1576], ["Si", 0.8646, 0.993, 0.7117], ["O", 0.5635, 0.5322, 0.1839], ["O", 0.9975, 0.6194, 0.5511], ["O", 0.7518, 0.59, 0.2972], ["O", 0.2441, 0.1533, 0.7367], ["O", 0.056, 0.0177, 0.1408], ["Si", 0.4413, 0.9417, 0.9065], ["O", 0.2856, 0.106, 0.1545], ["Si", 0.9917, 0.2724, 0.9518], ["Ga", 0.2723, 0.8141, 0.2194], ["O", 0.9653, 0.3545, 0.8426], ["Si", 0.2478, 0.1299, 0.2881], ["O", 0.183, 0.6667, 0.2143], ["Si", 0.0023, 0.406, 0.7267], ["O", 0.1946, 0.0134, 0.9059], ["O", 0.9742, 0.6447, 0.3123], ["O", 0.1043, 0.7401, 0.7142], ["O", 0.235, 0.8771, 0.0972], ["Si", 0.0802, 0.6212, 0.657], ["O", 0.3627, 0.1672, 0.3486], ["O", 0.9751, 0.2848, 0.4243], ["Si", 0.3903, 0.7253, 0.0063], ["O", 0.8209, 0.8592, 0.1943], ["O", 0.7585, 0.3045, 0.4843], ["O", 0.1138, 0.2255, 0.9274], ["O", 0.4598, 0.3491, 0.2508], ["Si", 0.7353, 0.8205, 0.0973], ["O", 0.3075, 0.3714, 0.8785], ["O", 0.5537, 0.8289, 0.5255], ["Ga", 0.8542, 0.6225, 0.5865], ["O", 0.3694, 0.83, 0.9263], ["O", 0.1929, 0.5552, 0.6211], ["Si", 0.622, 0.3016, 0.4965], ["O", 0.9806, 0.929, 0.7498], ["O", 0.5018, 0.1495, 0.1868], ["O", 0.8514, 0.9747, 0.5769], ["Si", 0.3029, 0.6855, 0.4352], ["O", 0.347, 0.7385, 0.5513], ["O", 0.9274, 0.3808, 0.6165], ["Si", 0.881, 0.3586, 0.4895], ["O", 0.3364, 0.5068, 0.1704], ["O", 0.7148, 0.9671, 0.3578]]}, "structure_after_r2scan": {"lattice_angstrom": [[11.825, -0.181, -0.087], [-0.181, 12.48, -0.091], [-0.087, -0.091, 11.9]], "sites_fractional": [["O", 0.763, 0.921, 0.776], ["Ga", 0.5589, 0.7342, 0.8443], ["O", 0.7716, 0.8699, 0.9824], ["O", 0.3622, 0.5729, 0.4148], ["Si", 0.2163, 0.4234, 0.5915], ["O", 0.8782, 0.1037, 0.7535], ["Si", 0.8351, 0.911, 0.3266], ["O", 0.0136, 0.3392, 0.065], ["Si", 0.6006, 0.321, 0.7414], ["O", 0.5244, 0.611, 0.6064], ["O", 0.3927, 0.0044, 0.8059], ["Si", 0.4166, 0.3213, 0.9255], ["O", 0.2723, 0.659, 0.0157], ["Si", 0.4065, 0.1247, 0.0853], ["O", 0.4959, 0.915, 0.3014], ["O", 0.4441, 0.0147, 0.0264], ["Si", 0.0887, 0.8579, 0.688], ["Si", 0.4701, 0.2392, 0.2907], ["O", 0.5656, 0.2374, 0.3878], ["Si", 0.0928, 0.7055, 0.3158], ["O", 0.2026, 0.9305, 0.7054], ["O", 0.5726, 0.8925, 0.89], ["O", 0.1643, 0.6777, 0.4265], ["O", 0.1663, 0.3764, 0.4723], ["O", 0.6114, 0.8718, 0.1214], ["Si", 0.652, 0.6296, 0.2065], ["O", 0.0403, 0.8511, 0.5582], ["O", 0.1448, 0.2234, 0.3046], ["Si", 0.9024, 0.8468, 0.5423], ["O", 0.5879, 0.726, 0.2754], ["O", 0.5788, 0.2743, 0.6124], ["Si", 0.878, 0.5478, 0.2985], ["O", 0.7384, 0.536, 0.6106], ["O", 0.8325, 0.7604, 0.6151], ["O", 0.4645, 0.4063, 0.0223], ["O", 0.4943, 0.6741, 0.9651], ["O", 0.8791, 0.4842, 0.4166], ["Si", 0.5246, 0.824, 0.2114], ["Si", 0.0643, 0.9647, 0.2687], ["O", 0.1372, 0.3596, 0.6919], ["O", 0.6633, 0.6515, 0.7829], ["Si", 0.4753, 0.7397, 0.6062], ["Si", 0.0296, 0.4366, 0.149], ["O", 0.5665, 0.4328, 0.466], ["Ga", 0.1722, 0.9981, 0.0525], ["Ga", 0.4422, 0.4956, 0.5143], ["Si", 0.0935, 0.3269, 0.3671], ["O", 0.8775, 0.2082, 0.9677], ["O", 0.9069, 0.4808, 0.1858], ["O", 0.4694, 0.7773, 0.7327], ["O", 0.5848, 0.451, 0.7344], ["Ga", 0.2044, 0.2591, 0.8099], ["O", 0.3846, 0.2116, 0.9924], ["O", 0.0244, 0.5351, 0.7494], ["Si", 0.7051, 0.9468, 0.894], ["Ga", 0.5935, 0.8931, 0.4169], ["O", 0.7143, 0.6914, 0.1022], ["O", 0.1122, 0.5223, 0.0858], ["O", 0.8709, 0.8172, 0.412], ["O", 0.7206, 0.285, 0.7852], ["Ga", 0.7842, 0.172, 0.8519], ["Si", 0.2277, 0.5856, 0.1174], ["O", 0.0919, 0.4156, 0.2692], ["Si", 0.6321, 0.5628, 0.6881], ["Si", 0.2557, 0.0256, 0.7883], ["O", 0.3386, 0.7808, 0.3542], ["O", 0.3494, 0.409, 0.5974], ["O", 0.5064, 0.2861, 0.8325], ["O", 0.0922, 0.8349, 0.2907], ["O", 0.1807, 0.0234, 0.3225], ["O", 0.4144, 0.7705, 0.1431], ["O", 0.9463, 0.9917, 0.3285], ["O", 0.69, 0.0702, 0.9176], ["Si", 0.4523, 0.4539, 0.1487], ["Si", 0.8742, 0.9804, 0.7207], ["O", 0.5601, 0.536, 0.1738], ["O", 0.9974, 0.618, 0.5558], ["O", 0.7508, 0.5893, 0.2884], ["O", 0.244, 0.1415, 0.7334], ["O", 0.0507, 0.0019, 0.1408], ["Si", 0.4436, 0.943, 0.9109], ["O", 0.2779, 0.1099, 0.1479], ["Si", 0.9892, 0.2765, 0.9456], ["Ga", 0.2731, 0.8186, 0.2281], ["O", 0.965, 0.3556, 0.8369], ["Si", 0.2393, 0.1362, 0.2824], ["O", 0.1852, 0.6741, 0.2137], ["Si", 0.0065, 0.4075, 0.7237], ["O", 0.199, 0.0161, 0.9101], ["O", 0.9732, 0.6453, 0.3037], ["O", 0.1134, 0.7322, 0.7179], ["O", 0.2424, 0.8855, 0.1071], ["Si", 0.0859, 0.6161, 0.6596], ["O", 0.3541, 0.1836, 0.3416], ["O", 0.9674, 0.2972, 0.412], ["Si", 0.3853, 0.7338, 0.0089], ["O", 0.8217, 0.8582, 0.2014], ["O", 0.7541, 0.3169, 0.4807], ["O", 0.1037, 0.2192, 0.9137], ["O", 0.4492, 0.3586, 0.2415], ["Si", 0.7351, 0.822, 0.1011], ["O", 0.303, 0.3603, 0.8664], ["O", 0.5593, 0.813, 0.5315], ["Ga", 0.8528, 0.6231, 0.5873], ["O", 0.3674, 0.8361, 0.9316], ["O", 0.1935, 0.5496, 0.6155], ["Si", 0.6162, 0.3168, 0.4895], ["O", 0.9867, 0.9124, 0.7582], ["O", 0.4962, 0.1627, 0.1823], ["O", 0.8603, 0.9628, 0.5844], ["Si", 0.3031, 0.6854, 0.4376], ["O", 0.3468, 0.7288, 0.56], ["O", 0.9294, 0.3878, 0.6107], ["Si", 0.8795, 0.369, 0.4828], ["O", 0.3321, 0.5155, 0.1598], ["O", 0.7199, 0.9595, 0.3723]]}, "run_times": ["r²SCAN and HSE06 on the channel's crystal in our DFT code (8 atoms): 8 s on 16 vCPUs (Intel Xeon).", "melt, quench and vibrations of the glass with PET-MAD, 6 runs (116 atoms): 928 to 2,333 s each on 4 vCPUs (AMD EPYC, Intel Xeon).", "r²SCAN relaxation of the glass in our DFT code, 6 runs (116 atoms): 116 to 770 s each on 16 vCPUs (AMD EPYC, Intel Xeon).", "levels of the glass in our DFT code, once with HSE06 and twice with dielectric-dependent PBE0, 6 runs (116 atoms): 387 to 1,150 s each on 16 vCPUs (AMD EPYC, Intel Xeon).", "melt and quench of the insulator on the channel with PET-MAD, 10 runs (296 atoms): 733 to 2,081 s each on 16 vCPUs (AMD EPYC, Intel Xeon).", "r²SCAN relaxation of the stack in our DFT code, 10 runs (392 atoms): 234 to 680 s each on 16 vCPUs (Intel Xeon)."]}